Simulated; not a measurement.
{"formula": "TiCrAs", "space_group": "P-62m", "property": "phonon-limited electrical resistivity", "method": {"name": "An attempt at harmonic phonons and their coupling to each spin's electrons by linear response in PBEsol, without spin–orbit coupling", "program": "dft", "known_error": "It leaves out magnons and disorder of the spins, and in our tests it gave 0.24 to 0.79 times the measured resistivities of seven magnets that are ordered at 300 K, and Fe's current a polarisation of 21%, against 77% measured in a film (arXiv:2412.20531)."}, "notes": ["It's in PBEsol since we don't run r²SCAN's linear response on magnets.", "The remaining notes are on the crystal's structure and ground state.", "r²SCAN puts the magnetic metals Cr, Fe and Co too low in energy beside many of their compounds, so one that has been made can seem unstable, most of all where that element is among its competing phases.", "r²SCAN can give a metal moments that are too large, or that the real one lacks, and can choose the wrong order.", "r²SCAN's large moments on Cr made several metals' volumes over 5% too large in our tests."], "structure": {"cell": {"a": 6.491, "c": 3.683}, "sites": [["Ti", "3f", 0.415, 0, 0], ["Cr", "3g", 0.7517, 0, 0.5], ["As", "1a", 0, 0, 0], ["As", "2d", "1/3", "2/3", 0.5]], "relaxed_in": "r²SCAN", "starting_structure": "a calculated one from the Materials Project"}, "values": {"resistivity_300K_microohm_cm": null}, "ground_state": {"method": "r²SCAN", "program": "dft", "energy_above_hull_meV_per_atom": 82, "magnetic_order": "ferrimagnetic"}, "notes_on_the_results": {"notes": ["No value is given. PBEsol loses its moments, so the response would be of another state than the ground state's. Either state may be the real one."]}, "run_times": {"this_property": ["PBEsol single point, 3 runs (9 atoms): from 9 s (96 k-points, spin-polarised) to 31 s (960 k-points, spin-polarised) on 4 vCPUs (AMD EPYC), summing to 58 s.", "PBEsol relaxation, 2 runs (9 atoms): 10 s (396 k-points, 3 steps) and 50 s (360 k-points, spin-polarised, 9 steps) on 4 vCPUs (AMD EPYC).", "Together these used 7.9 vCPU-minutes."]}}